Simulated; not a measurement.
{"formula": "C16H12N4O2S", "space_group": "P-1", "property": "effective masses", "method": {"name": "r²SCAN+rVV10 without spin–orbit coupling or phonons, as the bare bands' conductivity masses, averaged over each edge's carriers at 300 K", "program": "The DFT code and BoltzTraP2 26.3.1", "known_error": "We have no test on crystals of molecules or on bands as narrow as its electrons', whose masses depend strongly on the functional, and whose real carriers often hop as small polarons."}, "notes": ["A carrier's mass is the harmonic mean over directions.", "The distance to the next band is the least at one k-point, among the states within 0.1 eV of the edge.", "Values are capped at 50 mₑ. A heavier mass is only rough, and the interpolation's noise can make it far too light.", "Coordinates of k are in the reciprocal axes of the conventional cell."], "caution": "The crystal's structure or ground state is in some doubt; see the notes after the results.", "structure": {"cell": {"a": 6.987, "b": 8.205, "c": 12.666, "alpha": 81.79, "beta": 76.62, "gamma": 84.22}, "sites": [["C", "2i", 0.0303, 0.0646, 0.1463], ["C", "2i", 0.044, 0.8689, 0.3431], ["C", "2i", 0.0358, 0.9711, 0.6561], ["C", "2i", 0.0477, 0.869, 0.7543], ["C", "2i", 0.1112, 0.9053, 0.1445], ["C", "2i", 0.1175, 0.801, 0.2433], ["C", "2i", 0.1338, 0.7082, 0.756], ["C", "2i", 0.1827, 0.5329, 0.3439], ["C", "2i", 0.2081, 0.567, 0.7635], ["C", "2i", 0.2495, 0.5703, 0.1396], ["C", "2i", 0.2825, 0.4036, 0.7747], ["C", "2i", 0.2912, 0.3147, 0.8767], ["C", "2i", 0.3512, 0.3156, 0.6817], ["C", "2i", 0.3616, 0.1498, 0.8873], ["C", "2i", 0.4298, 0.1463, 0.6917], ["C", "2i", 0.4313, 0.064, 0.798], ["H", "2i", 0.0233, 0.1419, 0.0702], ["H", "2i", 0.0477, 0.7935, 0.4201], ["H", "2i", 0.0301, 0.5178, 0.3888], ["H", "2i", 0.0945, 0.923, 0.5787], ["H", "2i", 0.1226, 0.5674, 0.1028], ["H", "2i", 0.1705, 0.8595, 0.0666], ["H", "2i", 0.2618, 0.5805, 0.3968], ["H", "2i", 0.2521, 0.413, 0.3247], ["H", "2i", 0.2438, 0.3767, 0.9494], ["H", "2i", 0.3118, 0.4448, 0.1557], ["H", "2i", 0.3603, 0.6409, 0.081], ["H", "2i", 0.3661, 0.0866, 0.9677], ["O", "2i", 0.4097, 0.1734, 0.2635], ["O", "2i", 0.4676, 0.8229, 0.9107], ["N", "2i", 0.1905, 0.6417, 0.242], ["N", "2i", 0.3486, 0.3781, 0.5786], ["N", "2i", 0.485, 0.0866, 0.5955], ["N", "2i", 0.4994, 0.1053, 0.1843], ["S", "2i", 0.4374, 0.2334, 0.5035]], "relaxed_in": "r²SCAN+rVV10", "starting_structure": "a measured one from the Crystallography Open Database"}, "values": {"electron_mass_mₑ": 3.6, "electron_masses_by_direction_mₑ": {"at 15° from [01−1]": 2.2, "at 10° from [011]": 2.7, "normal to the bc plane": "over 50"}, "electron_density_of_states_mass_mₑ": 5.2, "effective_density_of_conduction_states_at_300_K_per_cm3": 3e+20, "conduction_bottom_at": "zone-boundary point k = (0.5, 0.5, 0)", "distance_to_the_next_conduction_band_eV": 0.01, "hole_mass_mₑ": 1.2, "hole_masses_by_direction_mₑ": {"at 10° from the normal to the ac plane": 0.46, "at 7° from a": 3.1, "normal to the ab plane": "over 50"}, "hole_density_of_states_mass_mₑ": 3.3, "effective_density_of_valence_states_at_300_K_per_cm3": 1.5e+20, "valence_top_at": "zone-boundary point k = (0.5, 0.5, 0)", "distance_to_the_next_valence_band_eV": 0.0}, "ground_state": {"method": "r²SCAN+rVV10", "program": "dft", "energy_above_hull_meV_per_atom": 375, "magnetic_order": "none"}, "notes_on_the_results": {"notes": ["Electrons, whose edge lies at the zone-boundary point k = (0.5, 0.5, 0): 2.21 mₑ at 15° from [01−1], 2.73 at 10° from [011] and 220 normal to the bc plane, with a harmonic mean of 3.64. Their density-of-states mass, with all bands and valleys, is 5.22 mₑ. At the edge's own wavevector, the next band lies 0.21 eV higher. Among the states within 0.1 eV of the edge, that vertical distance falls to about 0.01 eV.", "Holes, whose edge lies at the zone-boundary point k = (0.5, 0.5, 0): 0.46 mₑ at 10° from the normal to the ac plane, 3.10 at 7° from a and 150 normal to the ab plane, with a harmonic mean of 1.19. Their density-of-states mass, with all bands and valleys, is 3.27 mₑ. At the edge's own wavevector, the next band lies 0.02 eV lower. Among the states within 0.1 eV of the edge, that vertical distance falls to zero.", "The remaining notes are on the crystal's structure and ground state.", "In our tests on crystals of molecules, so narrow a gap in r²SCAN+rVV10 was typically 25 to 40% narrower than HSE06's, which may itself be too narrow."]}, "run_times": {"this_property": ["r²SCAN+rVV10 single point with band energies, 5 runs (70 atoms, 36 k-points): from 27 s (bands at 269 k-points) to 85 s (bands at 277 k-points) on 16 vCPUs, summing to 4.4 min.", "BoltzTraP2, band interpolation and Boltzmann transport (70 atoms, 4 bands, 557 irreducible k-points): 8 s on 4 vCPUs (AMD EPYC).", "Together these used 71 vCPU-minutes."]}}